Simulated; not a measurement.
{"fragment": "SiH3SiH", "formula": "Si2H4", "face": "TaSi₂(10-12)", "about": "Part of a network of reactions for the thermal atomic layer deposition of TaSi2 on itself. The slab was cut from the crystal at rev-vdW-DF2's lattice (a = 4.800, c = 6.586 Å), and is 7.6 Å thick, with its lowest 52% of atoms held and Si outermost. In rev-vdW-DF2 it had the lowest surface energy of 24 endings of 6 low-index faces that aren't polar, each in its smallest cell, at chemical potentials midway between those of the film's equilibria with its two neighbouring solids. In rev-vdW-DF2's tests of this slab with Cl, CO and an adatom, a finer k-mesh than the energies' moved an energy of adsorption by up to 0.009 eV (0.6%), a wider cell (where the site was the same) by 0.01 eV (0.7%), and more held layers by 0.06 eV (3.8%), where the percentages are of those energies' mean size.", "method": "Plane-wave PAW DFT. rev-vdW-DF2 made the structures and vibrations, from starts that learned potentials proposed, and r²SCAN+rVV10, optB88-vdW and RPBE are single points on those structures. optB88-vdW is close kin to rev-vdW-DF2, so their agreement shows little, and RPBE has no dispersion, so it binds large fragments too weakly. A star marks what is adsorbed. Each fragment is alone in its cell on a clean face, where a film that grows is crowded and rough. Energies are electronic, with no zero-point energy unless they say so. The slab is Ta27Si60, with its lowest 45 atoms held, in a cell of 1.53 nm² by 25 Å, with a dipole correction. Its k-mesh is 2×2 shifted for structures and 3×3 shifted for energies, which are extrapolated from a Gaussian smearing of 0.2 eV. Each energy had a search for lower electronic states. rev-vdW-DF2's also tested for a magnet, and the other methods have spin only where it found one. Free molecules and solids were relaxed in rev-vdW-DF2 too, in cells and meshes of their own, and each method has one cutoff for them and the slab. Atoms count as bonded within 1.22 times the sum of their covalent radii plus 0.1 Å, and hollows of different stacking aren't told apart. Wavenumbers are with the slab held still, so by the reduced mass the stretch of a bond to one of its atoms is too low, by up to about half where that atom is much the lighter.", "search": "The learned potential PET-MAD relaxed 40 starts, which were made by docking it at random sites. It then tried 16 changes to the lowest. Another learned potential relaxed 96 more starts. DFT relaxed 2 of the proposed structures.", "known_errors": ["Against 9 binding energies of H, O and small molecules on Ru, Rh and Ir, derived from measurements, the mean absolute error was 0.33 eV (29% of the mean size) in rev-vdW-DF2, 0.49 (43%) in r²SCAN+rVV10, 0.33 (29%) in optB88-vdW and 0.29 (25%) in RPBE. In rev-vdW-DF2, all of them were too strong. RPBE's error is mostly that of NH₃ and two alkanes, which it binds too weakly or not at all. In rev-vdW-DF2, 7 differences between them of over 0.2 eV (0.61 on average) were 25% off, and 100% had the right sign. So rev-vdW-DF2 missed our pass mark (0.2 eV and 25%, with differences under 50% off and 85% right in sign). Trends between faces are barely tested. No measured case had a halogen, a precursor or a large ligand, or was on Mo or a compound.", "A random 75 early fragments were searched again, about three times as hard and from another seed. In rev-vdW-DF2 that found a state over 0.1 eV lower (3% of a mean formation energy) in 6 of them, by at most 0.8 eV. The larger ones among them had had about 50 to 65 starts on PET-MAD, where later ones have 112."], "first_starts_that_became_something_else_on_PET-MAD": {"SiH3* + SiH*": 2, "SiH2SiH* + H*": 2}, "formation_energy_eV": {"reaction": "2 SiH4(g) → SiH3SiH* + 2 H2(g)", "rev-vdW-DF2": -1.33, "r²SCAN+rVV10": -1.47, "optB88-vdW": -0.96, "RPBE": -0.5, "range": "0.97 eV, 91% of their mean size (0.51 eV without RPBE)", "signs": "agree"}, "in_rev-vdW-DF2": {"bonded": "Si to 2 Si and 1 Ta; Si to 2 Si and 2 Ta; H to 1 Ta (×2)", "bonds_to_the_slab_Å": {"Si1–Si(s)": [2.29, 2.44], "Si1–Ta(s)": [2.63], "Si3–Ta(s)": [2.64, 2.69], "Si3–Si(s)": [2.72, 2.73], "H4–Ta(s)": [1.88], "H6–Ta(s)": [1.87]}, "own_bonds_Å": {"Si1–H2": 1.49, "Si1–Si3": 2.51, "Si3–H4": 1.77, "Si3–H5": 1.5, "Si3–H6": 1.78}, "bader_charge_e": -0.68, "bader_charges_e": {"Si1": 0.4, "H2": -0.6, "Si3": 1.12, "H4": -0.5, "H5": -0.6, "H6": -0.49}, "work_function_eV": {"clean": 4.94, "with_it": 4.69}, "d_band_centre_of_the_bonded_atoms_when_clean_eV": 0.61, "largest_move_of_a_slab_atom_Å": 0.2, "wavenumbers_cm-1": "127 183 246 272 290 351 444 470 485 507 618 630 873 917 1507 1540 2095 2133", "poses_and_their_eV_above_it_on_the_structures_mesh": [["Si to 2 Si and 1 Ta; Si to 2 Si and 2 Ta; H to 1 Ta (×2)", 0.0], ["Si to 1 Si and 2 Ta; H to 1 Ta", 0.16]], "structure_Å": "Si1 0.00 0.00 1.14; H2 -0.41 -0.02 2.58; Si3 2.30 0.98 1.01; H4 2.36 2.73 0.77; H5 2.50 1.27 2.47; H6 3.88 0.16 1.14; Ta(s) -0.67 -0.93 -1.23; Si(s) 0.08 1.71 -0.38; Si(s) 1.60 -1.46 0.01; Ta(s) 2.58 2.63 -1.10; Ta(s) 3.94 -0.19 -0.69"}, "run_times": ["a search for a fragment's poses with the learned potential PET-MAD (93 atoms): 222 s on 16 vCPUs (AMD EPYC).", "relaxations with a learned potential, and not DFT (93 atoms): 10 s on one shared H100.", "rev-vdW-DF2 relaxation of a slab, 3 runs (87 to 93 atoms): 36 to 254 s each on 16 vCPUs (AMD EPYC).", "rev-vdW-DF2 single point on a slab, with a search for lower electronic states, 3 runs (87 to 93 atoms): 24 to 399 s each on 16 vCPUs (AMD EPYC).", "r²SCAN+rVV10 single point on a slab, with a search for lower electronic states, 2 runs (87 to 93 atoms): 135 to 299 s each on 16 vCPUs (AMD EPYC).", "optB88-vdW single point on a slab, with a search for lower electronic states, 2 runs (87 to 93 atoms): 43 to 92 s each on 16 vCPUs (AMD EPYC).", "RPBE single point on a slab, with a search for lower electronic states, 2 runs (87 to 93 atoms): 48 to 69 s each on 16 vCPUs (AMD EPYC).", "rev-vdW-DF2 force constants of an adsorbate by finite differences in the DFT code (93 atoms): 749 s on 16 vCPUs (AMD EPYC)."]}